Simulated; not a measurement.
{"formula": "BiAsO4", "space_group": "I4_1/a", "property": "relaxed structure and formation energy", "method": {"name": "r²SCAN", "program": "dft", "known_error": "On oxides and halides in our tests, it missed measured formation enthalpies by 0.07 eV per atom and volumes by 1% on average. Its competing phases and elements may have used any of our builds. Put on one zero, their energies agreed within 0.13 meV per atom in nine of ten, but about one magnetic run in fifty ended in another state."}, "notes": ["A learned potential took the relaxation's first steps, and DFT finished it. No distortion of lower symmetry was looked for, except any that an order of spins or orbitals brings, so the crystal may be unstable against one.", "The values with spin–orbit coupling rest on a further run, with no atom moved. All the others leave it out. In our tests on four compounds of Pb, formation energies lay 0.12 eV per atom below measured enthalpies on average without the coupling, and 0.03 below with it.", "The hull is built from a list of measured and predicted phases of these elements, in the same method. Most of those were relaxed by a learned potential and then loosely by DFT, which in a few left the potential's cell as it was.", "Without spin–orbit coupling, which lowers free atoms of Tl, Pb, Bi and Po, the cohesive energy is too high.", "The formation energy is relative to rhombohedral Bi, black As (not its usual form) and O₂ molecules.", "With spin–orbit coupling a gap in r²SCAN is usually too narrow, so it needn't be nearer the real one than the gap without."], "structure": {"origin_choice": 2, "cell": {"a": 5.096, "c": 11.702}, "sites": [["Bi", "4a", 0, 0.25, 0.125], ["As", "4b", 0, 0.25, 0.625], ["O", "16f", 0.14, 0.0044, 0.7023]], "relaxed_in": "r²SCAN", "before_relaxation": {"source": "a calculated one from the Materials Project", "space_group": "I4_1/a", "origin_choice": 2, "cell": {"a": 5.1, "c": 11.656}, "sites": [["Bi", "4a", 0, 0.25, 0.125], ["As", "4b", 0, 0.25, 0.625], ["O", "16f", 0.1418, 0.0042, 0.7029]]}}, "values": {"formation_energy_eV_per_atom": -1.43, "energy_above_hull_meV_per_atom": 0, "cohesive_energy_eV_per_atom": 4.18, "band_gap_eV": 3.55, "gap_is_direct": false, "least_direct_gap_eV": 3.7, "density_g_per_cm3": 7.6, "volume_Å3_per_atom": 12.66, "magnetic_order": "none", "formation_energy_with_spin_orbit_eV_per_atom": -1.334, "band_gap_with_spin_orbit_eV": 3.05, "least_direct_gap_with_spin_orbit_eV": 3.16, "dimensions_of_bonding": 3, "is_polar": false, "nearest_neighbours_Å": {"As–O": 1.7, "Bi–O": 2.42}, "neighbours": {"Bi": "8 O (4 at 2.42 and 4 at 2.51 Å) [BiO₈ triangular dodecahedron]", "As": "4 O at 1.70 Å [AsO₄ tetrahedron, angles 106 to 116°]", "O": "1 As at 1.70 Å and 2 Bi at 2.42 and 2.51 Å"}, "shortest_distances_of_other_pairs_Å": {"Bi–Bi": 3.88}, "lowest_mixture_of_other_formulas": [{"formula": "Bi3O2(AsO4)2", "space_group": "P-1", "share_of_atoms": 0.833, "formation_energy_eV_per_atom": -1.305, "structure_is_from": "the Materials Project"}, {"formula": "AsO2", "space_group": "Pnma", "share_of_atoms": 0.167, "formation_energy_eV_per_atom": -1.238, "structure_is_from": "the Materials Project"}], "energy_above_that_mixture_meV_per_atom": -136}, "measured": ["Measured: density 7.64 g/cm³ (tetrarooseveltite, scheelite type, from X-ray cell).", "Measured on BiAsO4 (phase not stated): formation enthalpy -795.21 kJ/mol (298.15 K).", "Measured: volume 12.58 Å³/atom (diffraction)."], "notes_on_the_results": {"notes": ["Through its 8 O, Bi shares edges with 4 Bi, and corners with 8 As. Through its 4 O, As shares corners with 8 Bi.", "Another structure of this formula, a measured one (COD 9011234) in space group P2_1/c, lies 1 meV per atom above the crystal, which counts as a tie, and its volume is about 6% larger.", "The relaxed crystal is itself among the listed phases, one from the Materials Project, and the Materials Project or the COD lists a sample in its space group.", "No moments survive from a start with parallel spins.", "The band gap is indirect, from a point near k = (0.39, 0.03, 0) to a point near k = (0.58, 0.15, 0). At their nearest, the two edges' k-points lie 0.28 Å⁻¹ apart. The least direct gap lies at a point near k = (0.53, 0.09, 0). Here k is in the reciprocal axes of the conventional cell.", "Without spin–orbit coupling, a wide gap in r²SCAN of an oxide of Bi is typically within about 10% of the measured edge of absorption."]}, "run_times": {"relaxation_and_ground_state": ["r²SCAN single point, 3 runs (12 atoms): from 3 s (36 k-points) to 12 s (256 k-points) on 4 vCPUs, summing to 25 s.", "r²SCAN relaxation (12 atoms, 75 k-points, 6 steps): 18 s on 4 vCPUs (AMD EPYC 7R43).", "r²SCAN single point with band energies, 2 runs (12 atoms, 75 k-points): 4 s (bands at 82 k-points) and 11 s (bands at 60 k-points) on 16 vCPUs.", "r²SCAN single point with band energies (12 atoms, 75 k-points, bands at 39 k-points): 8 s on 4 vCPUs (Intel Xeon 6975P-C).", "r²SCAN+SOC single point with band energies (12 atoms, 36 k-points, bands at 13 k-points): 13 s on 4 vCPUs (Intel Xeon 6975P-C).", "r²SCAN+SOC single point with band energies (12 atoms, 36 k-points, with a search for the band edges over many further k-points): 3 s on one H100 GPU.", "Together these used 8.3 vCPU-minutes and 3 s of an H100."]}}